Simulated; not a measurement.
{"formula": "HfZr2Sn", "space_group": "P4/mmm", "property": "Bader charges", "method": {"name": "r²SCAN, with Bader's analysis of the density", "program": "our DFT code", "known_error": "In our tests on over 100 crystals, our DFT code's and VASP's mean charges of an element differed by 0.01 e in the median, and by about 0.3 e at most, in perchlorates, where our DFT code's match a calculation with all the electrons."}, "notes": ["A Bader charge is not an oxidation state: in a salt it's usually smaller, and in an alloy it also counts how the atoms share the space.", "Our own script averages the atoms' charges, and gives any maximum of the density on a bond between two like atoms of a non-metal or metalloid to those atoms.", "Electrons between the atoms, as in an electride, count as an atom's unless the density has a maximum there.", "The values leave out spin–orbit coupling."], "values": {"mean_charges_e": {"Hf": 0.42, "Zr": 0.61, "Sn": -1.65}, "mean_basin_volumes_Å3": {"Hf": 20.5, "Zr": 19.0, "Sn": 29.7}}, "structure": {"cell": {"a": 4.422, "c": 4.508}, "sites": [["Hf", "1a", 0, 0, 0], ["Zr", "2e", 0, 0.5, 0.5], ["Sn", "1c", 0.5, 0.5, 0]], "relaxed_in": "r²SCAN", "starting_structure": "a calculated one from the Alexandria database"}, "ground_state": {"method": "r²SCAN", "program": "our DFT code", "energy_above_hull_meV_per_atom": 79, "magnetic_order": "none"}, "run_times": {"this_property": ["Our DFT code, r²SCAN single point with Bader charges (4 atoms, 2,420 k-points): 24 s on 4 vCPUs (AMD EPYC)."]}}